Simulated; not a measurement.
{"formula": "Sr2SiSe2S2", "space_group": "P2_1/m", "property": "effective masses", "method": {"name": "r²SCAN+rVV10 without spin–orbit coupling or phonons, as the bare bands' conductivity masses, averaged over each edge's carriers at 300 K", "program": "The DFT code and BoltzTraP2 26.3.1", "known_error": "In our tests against HSE06 with spin–orbit coupling, r²SCAN's mean masses were 8% off for the electrons of 12 semiconductors and 13% off for the holes of nine, which were mostly too light."}, "notes": ["A carrier's mass is the harmonic mean over directions.", "The distance to the next band is the least at one k-point, among the states within 0.1 eV of the edge.", "Coordinates of k are in the reciprocal axes of the conventional cell.", "The remaining notes are on the crystal's structure and ground state.", "The gap in r²SCAN+rVV10 is typically 20 to 30% too narrow, by our tests."], "structure": {"cell": {"a": 6.635, "b": 6.933, "c": 8.359, "beta": 108.62}, "sites": [["Sr", "2e", 0.2057, 0.25, 0.4212], ["Sr", "2e", 0.2829, 0.25, 0.9507], ["Si", "2e", 0.724, 0.25, 0.7961], ["Se", "4f", 0.5022, 0.0039, 0.2685], ["S", "2e", 0.8919, 0.25, 0.0586], ["S", "2e", 0.9197, 0.25, 0.6383]], "relaxed_in": "r²SCAN+rVV10", "starting_structure": "a calculated one, made by putting other elements into a structure from the Materials Project or the Crystallography Open Database and relaxing it with the learned potential PET-OMat"}, "values": {"electron_mass_mₑ": 0.85, "electron_masses_by_direction_mₑ": {"along b": 0.48, "at 2° from c": 0.96, "at 2° from the normal to the bc plane": 2.3}, "electron_density_of_states_mass_mₑ": 1.3, "effective_density_of_conduction_states_at_300_K_per_cm3": 3.8e+19, "conduction_bottom_at": "zone-boundary point k = (0.5, 0, 0)", "distance_to_the_next_conduction_band_eV": 0.18, "hole_mass_mₑ": 0.63, "hole_masses_by_direction_mₑ": {"along b": 0.22, "at 7° from a": 7.0, "at 7° from the normal to the ab plane": 21}, "hole_density_of_states_mass_mₑ": 2.6, "effective_density_of_valence_states_at_300_K_per_cm3": 1.1e+20, "valence_top_at": "zone-boundary point k = (0, 0, 0.5)", "distance_to_the_next_valence_band_eV": 0.06}, "ground_state": {"method": "r²SCAN+rVV10", "program": "dft", "energy_above_hull_meV_per_atom": 43, "magnetic_order": "none"}, "notes_on_the_results": {"notes": ["The remaining notes are on the crystal's structure and ground state.", "The crystal lies 43 meV per atom above another structure of this formula, one built by analogy with a form of Ba₂SiSe₂S₂, in space group P2_1/m too but with its atoms arranged differently."]}, "run_times": {"this_property": ["r²SCAN+rVV10 single point with band energies, 6 runs (14 atoms, 24 k-points): from 17 s (bands at 223 k-points) to 25 s (bands at 320 k-points) on 16 vCPUs, summing to 2.1 min.", "r²SCAN+rVV10 single point with band energies (14 atoms, 24 k-points, bands at 1 k-point): 12 s on 4 vCPUs (AMD EPYC).", "BoltzTraP2, band interpolation and Boltzmann transport (14 atoms, 5 bands, 741 irreducible k-points): 32 s on 4 vCPUs (AMD EPYC).", "Together these used 37 vCPU-minutes."]}}